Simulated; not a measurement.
{"formula": "ZrMoAl", "space_group": "Imma", "property": "electric field gradients and quadrupole couplings", "method": {"name": "r²SCAN", "program": "dft", "known_error": "In our tests on 74 crystals, 83 quadrupole couplings of various elements lay typically 10% from the measured ones, and within 25% four times in five, though small ones can be far off."}, "notes": ["The gradients are for atoms at rest. Vzz is the tensor's principal value of largest size. A coupling is the size of eQVzz/h, for the isotope's tabulated quadrupole moment Q (Stone, IAEA, INDC(NDS)-0833, 2021)."], "caution": "Some of these results are doubtful; see the notes after them.", "values": {"sites": {"Zr": {"Vzz_1e21_V_per_m2": -3.18, "asymmetry": 0.55, "isotope": "91Zr", "quadrupole_coupling_size_MHz": 13.5, "highest_NQR_line_MHz": 3.85}, "Mo": {"Vzz_1e21_V_per_m2": 5.02, "asymmetry": 0.31, "isotope": "95Mo", "quadrupole_coupling_size_MHz": 2.67, "highest_NQR_line_MHz": 0.787}, "Al": {"Vzz_1e21_V_per_m2": 3.28, "asymmetry": 0.79, "Vzz_axis": "at 87° to its shortest bond (to Mo)", "isotope": "27Al", "quadrupole_coupling_size_MHz": 11.6, "highest_NQR_line_MHz": 3.19}}}, "structure": {"cell": {"a": 5.252, "b": 5.39, "c": 7.584}, "sites": [["Zr", "4e", 0, 0.25, 0.6184], ["Mo", "4c", 0.25, 0.25, 0.25], ["Al", "4a", 0, 0, 0]], "relaxed_in": "r²SCAN", "starting_structure": "a calculated one from the Alexandria database"}, "ground_state": {"method": "r²SCAN", "program": "dft", "energy_above_hull_meV_per_atom": 28, "magnetic_order": "none"}, "notes_on_the_results": {"notes": ["By Löwdin's projections, Al's p orbital along the axis of Vzz holds 0.71 electrons, and the two across it 0.88 each on average. These counts move charge from anions to cations, so they compare only between sites with like neighbours, and to about 0.03 electron. In our tests an imbalance of under 0.2 electron followed the gradient poorly.", "At Zr and Mo, a coarser mesh of k-points may change the gradient by up to a quarter, or by 0.04 × 10²¹ V/m² where it is small.", "The remaining notes are on the crystal's structure and ground state.", "Another structure of this formula, one from the Materials Project in space group Amm2, lies 6 meV per atom below the crystal."]}, "run_times": {"this_property": ["r²SCAN single point with electric field gradients (6 atoms, 3,888 k-points): 13 s on 16 vCPUs (AMD EPYC).", "r²SCAN single point with electric field gradients (6 atoms, 12×12×12 k-mesh): 21 s on 4 vCPUs (AMD EPYC).", "r²SCAN single point (6 atoms, 10×10×10 k-mesh): 18 s on 4 vCPUs (AMD EPYC).", "Together these used 6.1 vCPU-minutes."]}}